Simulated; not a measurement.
{"formula": "La5Al2Te2", "space_group": "Cmce", "property": "Bader charges", "method": {"name": "r²SCAN+rVV10, with Bader's analysis of the density", "program": "our DFT code", "known_error": "In our tests on over 100 crystals, our DFT code's and VASP's mean charges of an element differed by 0.01 e in the median, and by about 0.3 e at most, in perchlorates, where our DFT code's match a calculation with all the electrons."}, "notes": ["Sites are numbered by element in the order of the structure's list, and are given only where an element's atoms differ by 0.05 e or more.", "A Bader charge is not an oxidation state: in a salt it's usually smaller, and in an alloy it also counts how the atoms share the space.", "Our own script averages the atoms' charges, and gives any maximum of the density on a bond between two like atoms of a non-metal or metalloid to those atoms.", "Electrons between the atoms, as in an electride, count as an atom's unless the density has a maximum there.", "The values leave out spin–orbit coupling.", "The remaining notes are on the crystal's structure and ground state.", "r²SCAN+rVV10 can give a metal moments that are too large, or that the real one lacks, and can choose the wrong order."], "caution": "The crystal's structure or ground state is in some doubt; see the notes after the results.", "structure": {"cell": {"a": 16.28, "b": 8.432, "c": 8.386}, "sites": [["La", "4a", 0, 0, 0], ["La", "16g", 0.1322, 0.1736, 0.3291], ["Al", "8f", 0, 0.1146, 0.6142], ["Te", "8d", 0.2045, 0, 0]], "relaxed_in": "r²SCAN+rVV10", "starting_structure": "a calculated one from the Alexandria database"}, "values": {"mean_charges_e": {"La": 1.19, "Al": -1.54, "Te": -1.44}, "charges_of_unlike_sites_e": {"La1": 0.99, "La2": 1.24}, "mean_basin_volumes_Å3": {"La": 27.1, "Al": 33.7, "Te": 42.4}}, "ground_state": {"method": "r²SCAN+rVV10", "program": "our DFT code", "energy_above_hull_meV_per_atom": 21, "magnetic_order": "ferromagnetic", "kind_of_order_is_decided_in_this_method": false}, "notes_on_the_results": {"notes": ["The remaining notes are on the crystal's structure and ground state.", "The magnetic order is undecided, since the lowest states are too close to rank with confidence."]}, "run_times": {"this_property": ["Our DFT code, r²SCAN+rVV10 single point with Bader charges (18 atoms, 144 k-points, spin-polarised): 99 s on 16 vCPUs (AMD EPYC)."]}}